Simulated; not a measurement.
{"formula": "Cs2Eu(CO3)2", "space_group": "R-3m", "property": "magnetic ground state among collinear orders", "method": {"name": "r²SCAN", "program": "dft", "known_error": "On compounds whose moments are Eu's in our tests, it told rightly whether a magnet has a net moment or is an antiferromagnet in 40 of 65, gave a net moment to 25 of the 51 antiferromagnets, and gave moments to all 6 that have no magnetic order. Its competing phases and elements may have used any of our builds. Put on one zero, their energies agreed within 0.13 meV per atom in nine of ten, but about one magnetic run in fifty ended in another state."}, "notes": ["The moments are spins alone, and a site's is that within a sphere whose radius is about 0.4 of its atom's shortest bond.", "r²SCAN can make the volume of a compound of divalent Eu 5% too small.", "r²SCAN puts europium's filled 4f states too high, so the real gap may be much wider than r²SCAN's."], "caution": "Some of these results are doubtful; see the notes after them.", "values": {"magnetic_order": "ferromagnetic", "kind_of_order_is_decided_in_this_method": false, "net_moment_μB_per_formula_unit": 7.0, "magnetisation_T": 0.43, "site_moments_μB": {"Eu": 6.75}, "list_of_orders": [{"order": "parallel spins", "energy_meV_per_magnetic_atom": 0}, {"order": "spins opposed in none of the Eu–Eu pairs at 5.78 Å and all at 7.39 Å", "energy_meV_per_magnetic_atom": 0.1}, {"order": "spins opposed in 2/3 of the Eu–Eu pairs at 5.78 Å and 1/3 at 7.39 Å", "energy_meV_per_magnetic_atom": 0.5}, {"order": "spins opposed in 2/3 of the Eu–Eu pairs at 5.78 Å and 2/3 at 7.39 Å", "energy_meV_per_magnetic_atom": 0.5}]}, "structure": {"cell": {"a": 5.777, "c": 19.791}, "sites": [["Cs", "6c", 0, 0, 0.2134], ["Eu", "3a", 0, 0, 0], ["C", "6c", 0, 0, 0.4044], ["O", "18h", 0.1291, 0.8709, 0.5954]], "relaxed_in": "r²SCAN", "starting_structure": "a calculated one from the Open Quantum Materials Database"}, "ground_state": {"method": "r²SCAN", "program": "dft", "energy_above_hull_meV_per_atom": 12}, "notes_on_the_results": {"notes": ["By their coarse meshes of k-points, the list's energies can be several meV off.", "The lowest orders that were compared lie within 1 meV per magnetic atom of each other, so in this method the crystal would order only below about 10 K, if at all, unless other pairs of spins couple more strongly.", "The magnetic order is undecided, since the lowest states are too close to rank with confidence. One of them has opposed spins and no net moment, and the values are for another.", "This is the lowest state found from four collinear starts. The list's distances and energies, per Eu, are from rougher runs with fewer k-points, on the structure relaxed from parallel spins. With the full k-points, and relaxed only where that promised a gain, the best other state lies 0.1 meV per Eu higher. The gap depends on the order: in r²SCAN and on the same k-points, another state, with opposed spins and no net moment, has a gap that is 0.11 eV wider. In the rougher runs, an opposed order at +0.5 meV per Eu has a gap in r²SCAN that is 0.16 eV wider than parallel spins'."]}}